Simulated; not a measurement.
{"formula": "LaAgOTe", "space_group": "P4/nmm", "property": "refractive index and optical absorption", "method": {"name": "r²SCAN by independent particles, moved to HSE06's gap, without excitons, local fields, phonons or spin–orbit coupling", "program": "dft", "known_error": "In our tests on 54 crystals with direct gaps over 1.2 eV, it missed the refractive index measured below the gap by 3% on average, while Abbe numbers were about a quarter too high, and absorption near the edge was often only half the measured."}, "notes": ["If p, d or f levels of Te form a band edge, spin–orbit coupling mixes them, which can shrink the spread between polarisations. r²SCAN misplaces the f levels of La, so the transitions from or to them are unreliable.", "The onsets share the error of HSE06's gap. In our tests on 80 compounds of Cu or Ag, HSE06 missed the measured gap by 0.35 eV on average, and was usually too narrow.", "The remaining notes are on the crystal's structure and ground state.", "r²SCAN puts Cu's and Ag's filled d levels too high, so such a compound's gap is typically 0.6 to 1.1 eV too narrow, and can close.", "With spin–orbit coupling a gap in r²SCAN is usually too narrow, so it needn't be nearer the real one than the gap without."], "caution": "Some of these results are doubtful; see the notes after them.", "values": {"refractive_index_at_long_wavelengths": 2.72, "electronic_permittivity": 7.39, "refractive_index_at_589_nm": 2.99, "refractive_index_at_589_nm_by_polarisation": {"across c": 2.98, "along c": 3.03}, "birefringence_at_long_wavelengths": 0.059, "birefringence_at_589_nm": 0.047, "abbe_number": null, "onset_of_direct_absorption_at_1_per_μm_eV": 2.46, "onset_above_band_gap_eV": 0.07, "onset_of_direct_absorption_at_10_per_μm_eV": 2.97, "direct_absorption_at_589_nm_per_μm": 0, "efficiency_of_an_ideal_solar_cell_0.5_μm_thick_by_direct_absorption_percent": 12.6}, "structure": {"origin_choice": 2, "cell": {"a": 4.236, "c": 9.983}, "sites": [["Ag", "2a", 0.75, 0.25, 0], ["La", "2c", 0.25, 0.25, 0.3838], ["O", "2b", 0.75, 0.25, 0.5], ["Te", "2c", 0.25, 0.25, 0.802]], "relaxed_in": "r²SCAN", "starting_structure": "a calculated one, made by putting other elements into a structure from the Materials Project or the Crystallography Open Database and relaxing it with the learned potential PET-OMat"}, "ground_state": {"method": "r²SCAN", "program": "dft", "energy_above_hull_meV_per_atom": 0, "magnetic_order": "none"}, "notes_on_the_results": {"notes": ["Every transition is moved up by 0.37 eV, which makes the least direct gap 2.40 eV, as in HSE06. That is also its band gap.", "The transition across r²SCAN's least direct gap, at Γ, is allowed: its Kane energy 2|p|²/m is 3.62 eV, as a mean over polarisations (5.4 across c and 0.00 along c). That is summed over the 2 transitions within about 0.03 eV of the lowest.", "Some polarisation reaches 1 per μm at 2.43 eV, and at 3.01 eV all of them do, a spread of 0.59 eV. By axis, it is first reached at 2.43 eV across c and 3.01 eV along c.", "Up to 9 eV, the mean ε₂, smoothed, has peaks of 3.6 at 3.1 eV and 17 at 4.1 eV.", "The mean index rises by 0.3169 from 656 to 486 nm, for an Abbe number of 6.3, which doesn't count, since the crystal absorbs at or near those wavelengths.", "Sunlight (AM1.5G) offers 7.5 mA/cm² above the band gap of 2.40 eV, of which a film 500 nm thick on a mirror, with no reflection at its front, absorbs 6.6. With only the radiative loss of a perfect absorber with that gap, a film's efficiency would be 12.6%.", "Spin–orbit coupling, which is left out, narrows the least direct gap by 0.26 eV, and may move the onsets by as much."]}, "run_times": {"this_property": ["HSE06 single point with band energies (8 atoms, 64 k-points, bands at 2 k-points): 17 s on 16 vCPUs (AMD EPYC).", "r²SCAN single point with independent-particle optics, 2 runs (8 atoms, 100 k-points): 9 s (1 k-point for the optics, 38 empty bands) and 90 s (59 empty bands) on 4 vCPUs (AMD EPYC).", "Together these used 11 vCPU-minutes."]}}